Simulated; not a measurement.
{"series": "Core levels after adsorption of compounds of W on bare Co(0001)", "what_changes": "the ligands", "about": "These values are gathered from the members' own records, and the series may have further members that aren't given here. A pair of members is compared in the methods that have both. The methods disagree on it if two put it in opposite orders, each by more than any stated margin, and it's otherwise too close to tell if one is within that margin. Signs are counted likewise. A percentage is null where the mean size is within the margin. Agreement between methods doesn't show that they're right.", "quantities": [{"quantity": "W 4f7/2 binding energy from the Fermi level, in eV", "methods_and_checks": ["Plane-wave PAW DFT in VASP 6.6.1, as the difference of total energies with and without a core hole, corrected on a surface for the hole's periodic images. Each functional takes the same structure, which r²SCAN+rVV10 in our DFT code relaxed, mostly from a learned potential's proposal. Each element's binding energies are tied to one measured line, so the functionals' agreement on their size shows little, and it's their changes between members that test them. The runs have a frozen core, and on our test molecules r²SCAN's 2p shifts of Al, Si, P and S were on average 6 to 7% larger than all-electron PySCF's, by up to 0.6 eV, and some metals' were off by as large a share or more. A small shift whose initial- and final-state parts nearly cancel can be off by a larger one. A member with unlike atoms of an element gives the sort that its note names. Unless the quantity names an element, that atom can be of another element from one member to the next, as the one that binds comes first. Outside metals each face has its own zero, its vacuum level, so a change of binding energy between faces includes that of their potentials, and spectra wouldn't show it as it stands. Members can differ in their site and coverage, and their own records have the known errors."], "members": [{"member": "WCl5", "note": "4f7/2 of W in WCl5, bonded to 5 Cl, and to 4 Co of the surface; its own record has a doubt; its sort is unchecked against measurements", "r²SCAN": 32.01, "RPBE": 32.18, "PBEsol": 32.18}, {"member": "WF6", "note": "4f7/2 of W in WF6, bonded to 6 F, and to Co of the surface; its own record has a doubt; its sort is unchecked against measurements", "r²SCAN": 33.8, "RPBE": 33.9, "PBEsol": 33.9}, {"member": "W(CO)6", "note": "4f7/2 of W in W(CO)6, bonded to 6 C, and to 2 Co of the surface; its sort is unchecked against measurements", "r²SCAN": 31.11, "RPBE": 31.16, "PBEsol": 31.13}], "agreement": {"margin": 0.1, "all methods": {"on_each_member's_sign": {"agree": 3, "disagree": 0}, "on_each_pair's_order": {"agree": 3, "disagree": 0}}, "RPBE against r²SCAN": {"on_each_member's_sign": {"agree": 3, "disagree": 0}, "on_each_pair's_order": {"agree": 3, "disagree": 0}, "mean_difference": 0.107, "mean_absolute_difference_as_percent_of_the_mean_size": 0.3, "mean_absolute_difference_in_changes_between_members_as_percent_of_their_mean_size": 4.5}, "PBEsol against r²SCAN": {"on_each_member's_sign": {"agree": 3, "disagree": 0}, "on_each_pair's_order": {"agree": 3, "disagree": 0}, "mean_difference": 0.0967, "mean_absolute_difference_as_percent_of_the_mean_size": 0.3, "mean_absolute_difference_in_changes_between_members_as_percent_of_their_mean_size": 5.6}}}, {"quantity": "shift from the substrate's own line, of a surface atom that the species has changed, in eV", "methods_and_checks": ["Plane-wave PAW DFT in VASP 6.6.1, as the difference of total energies with and without a core hole, corrected on a surface for the hole's periodic images. Each functional takes the same structure, which r²SCAN+rVV10 in our DFT code relaxed, mostly from a learned potential's proposal. Each element's binding energies are tied to one measured line, so the functionals' agreement on their size shows little, and it's their changes between members that test them. The runs have a frozen core, and on our test molecules r²SCAN's 2p shifts of Al, Si, P and S were on average 6 to 7% larger than all-electron PySCF's, by up to 0.6 eV, and some metals' were off by as large a share or more. A small shift whose initial- and final-state parts nearly cancel can be off by a larger one. A member with unlike atoms of an element gives the sort that its note names. Unless the quantity names an element, that atom can be of another element from one member to the next, as the one that binds comes first. Outside metals each face has its own zero, its vacuum level, so a change of binding energy between faces includes that of their potentials, and spectra wouldn't show it as it stands. Members can differ in their site and coverage, and their own records have the known errors."], "members": [{"member": "WCl5", "note": "2p3/2 of surface Co bonded to 9 Co, and to Cl and W of the species; its own record has a doubt; its sort is unchecked against measurements", "r²SCAN": -0.14, "RPBE": -0.14, "PBEsol": -0.14}, {"member": "WF6", "note": "2p3/2 of surface Co bonded to 9 Co, and to F of the species; its own record has a doubt; its sort is unchecked against measurements", "r²SCAN": -0.11, "RPBE": -0.16, "PBEsol": -0.16}, {"member": "W(CO)6", "note": "2p3/2 of surface Co bonded to 9 Co, and to C and W of the species; its own record has a doubt; its sort is unchecked against measurements", "r²SCAN": 0.08, "RPBE": 0.11, "PBEsol": 0.1}], "agreement": {"margin": 0.1, "all methods": {"on_each_member's_sign": {"agree": 2, "disagree": 0, "too_close_to_tell": 1}, "on_each_pair's_order": {"agree": 2, "disagree": 0, "too_close_to_tell": 1}}, "RPBE against r²SCAN": {"on_each_member's_sign": {"agree": 2, "disagree": 0, "too_close_to_tell": 1}, "on_each_pair's_order": {"agree": 2, "disagree": 0, "too_close_to_tell": 1}, "mean_difference": -0.00667, "mean_absolute_difference_as_percent_of_the_mean_size": 24.2, "mean_absolute_difference_in_changes_between_members_as_percent_of_their_mean_size": 36.4}, "PBEsol against r²SCAN": {"on_each_member's_sign": {"agree": 2, "disagree": 0, "too_close_to_tell": 1}, "on_each_pair's_order": {"agree": 2, "disagree": 0, "too_close_to_tell": 1}, "mean_difference": -0.01, "mean_absolute_difference_as_percent_of_the_mean_size": 21.2, "mean_absolute_difference_in_changes_between_members_as_percent_of_their_mean_size": 31.8}}}]}